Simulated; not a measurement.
{"film": "amorphous Ga₂O₃", "defect": "one added H", "series": "Added H atoms in amorphous Ga₂O₃, from site to site", "method": "Plane-wave PAW DFT in our DFT code, at the one k-point (¼, ¼, ¼) and at the film's own fixed lattice. r²SCAN found the structures, with the middle of a smooth cutoff at 330 eV in the searches and then at 540 eV. HSE06, DD-PBE0 and HISS are single points at those structures, at 510 eV. DD-PBE0 has 1/ε∞ = 0.307 of exact exchange, by the film's calculated ε∞, and HISS is a double range-separated hybrid. An even number of electrons was relaxed without spin, and then tested for a lower magnetic state in r²SCAN, but in the hybrids only at saddles with a narrow gap. \"HSE06, relaxed\" is no single point, but has each structure converged again in HSE06. At each charge DFT relaxed starting structures about the site, and for a full shell that stayed there a learned potential proposed more. The lowest form at the site was taken, which needn't be the lowest in the cell. Where hops were searched, it then settled, step by step, into any lower minimum that it reaches with its electrons kept, either over less than 0.2 eV or, if that minimum is no hop away, by a way no higher than its lowest hop. Values are for the settled form unless they say otherwise. H was searched throughout one sphere, of radius 3.5 Å about an O, so its forms lie at different places. At +1 it's a hydroxyl. At −1 it was searched as H⁻ on metal, and separately as a hydroxyl beside two electrons that metals trap within 4.2 Å of the H, and a level takes the lower of those in each method unless it says otherwise. That second search mostly began by drawing two metals together as the O between them made way. It had no learned potential, hops or settling, so how fast its form arises is unknown, and charge 0 wasn't started from it. A formation energy has the Fermi level at the conduction edge, counts O from ½O₂ and H from ½H₂ at rest, and has Kumagai and Oba's correction for a charge's images. A level (q/q′) is the Fermi level at which those charges tie. Levels are counted from the same method's conduction edge in the perfect cell, with its atoms at rest, so a negative one is in the gap and a positive one in the band. That edge is at Γ, from a 2×2×2 mesh. Electrons that spread over more than a quarter of the atoms are the band's, and give no value. Atoms' shares and charges, lengths and harmonic wavenumbers are r²SCAN's. A free energy adds the ideal gas and three modes for each atom that comes or goes, and no other change in the film's vibrations or edges. To see whether the glass itself had relaxed, each full shell's form was undone, with any missing O put back in the best of up to 25 holes. A form one hop away wasn't, and may include such a gain. It's the end of one of the lowest few hops, and others may end lower. In, Ga and Zn count as bonded to O within 2.65, 2.35 and 2.5 Å, and to H within 2.45, 2.2 and 2.25. A bond to O is broken or made if it passes that by 0.15 Å on both sides. Coordinates are in Å from the O, the vacant site, the H or the middle of two H.", "film's_making": "The film is modelled by 8 cubic, periodic and stoichiometric cells of 180 atoms, with no surface and no hydrogen of their own. A learned potential cooled each from a melt, at 10 K/ps from 1,900 to 700 K, at no pressure. r²SCAN relaxed the cells to zero pressure, though a cube keeps a shear stress of about 1 GPa, and aged them: it put a vacancy (neutral, and +2) or a proton at each O, or a hydride beside each metal atom, relaxed, undid that and relaxed again, and kept any form that was over 0.04 eV lower with no O–O or metal–metal bond. A wider search can still find lower ones. A sputtered or ALD film isn't made so, and its structure may differ.", "known_errors": "At 34 sites r²SCAN's search was repeated with twice the effort and another seed. Of their 60 forms, 49 kept their energy within 0.05 eV. Seven came out lower, by up to 0.4 eV (about 30% of r²SCAN's gap), and four higher, by up to 0.75. Forms in five compositions were relaxed again in cells eight times as large, in r²SCAN at the lower cutoff and with no new search. Some bare vacancies then gave their electrons to the band, and fell by 0.4 to 1.5 eV (30% of r²SCAN's gap or more), so the small cell can hold forms that a film wouldn't. They were all three neutral ones whose filled level lay within 0.3 eV of the conduction edge, three of 13 from there to 0.7, and seven of nine at +1 within 0.6, but none of 13 deeper forms. With electrons kept at the defect, 39 levels moved by 0.05 eV (root mean square; 4% of that gap), and 81 formation energies by 0.06, but 20 others, in which more than five atoms move over 0.5 Å, by 0.18 (15%). At the same structures, 16 r²SCAN levels differed in VASP by 0.04 eV, and 40 formation energies by 0.07 (root mean squares; 3 and 5% of the gap). From each method's conduction edge, 29 levels lay on average 0.57 eV higher in r²SCAN than in the RPA with G₀W₀'s edge, and 0.40 higher in HSE06 (19 and 14% of G₀W₀'s gap). DD-PBE0's and HISS's differed from the RPA's by 2 and 5% of it (root mean squares), though their gaps are 17% wider. Those tests were made before the hydroxyl was searched at −1. With about twice the starts its energy stayed within 0.05 eV at 17 of 24 sites, fell at six, by up to 0.3 eV (about 25% of r²SCAN's gap), and rose at one, by 0.4. A site then also starts from the whole cell's other minima, which lowered about one in eight, by a median of 0.3 eV and up to 1.2. Others may be missed by as much. In cells eight times as large, 20 forms with two electrons trapped beside one H were relaxed again too. Five of the nine whose filled level lay over r²SCAN's conduction edge or within 0.3 eV of it gave them to the band, but none of 11 deeper ones. With their electrons kept, their levels moved by 0.05 eV (root mean square; 3% of r²SCAN's gap). With the hydroxyl, 13 r²SCAN levels differed in VASP by 0.02 eV (2% of the gap), and 11 lay on average 0.57 eV over the RPA's, HSE06's 0.36 over, DD-PBE0's 0.04 under and HISS's 0.06 over (19, 12, 1 and 2% of G₀W₀'s gap). The correction for images puts its whole charge at the H, which by a model of two point charges lowers its level by about 0.02 eV.", "lab_check": "We found no measured thermodynamic level or formation energy of this defect in an amorphous film, so those and their trends with composition are unchecked. r²SCAN and HSE06 make H a shallow donor in crystalline ZnO, In₂O₃ and β-Ga₂O₃, as H or muonium is observed to be, while DD-PBE0 and HISS put its (+1/−1) level 0.3 eV under β-Ga₂O₃'s conduction edge. In dense amorphous InGaZnO₄ each method makes the lowest H⁺ stabler than the lowest H⁻ up to the conduction edge, in all eight cells, and in HSE06 no neutral atom was stable at any of 58 sites, as measured carriers and muons imply. A hydroxyl beside two trapped electrons, which was searched after that check, is stabler than the cell's lowest H⁺ at the edge in one of them in DD-PBE0 and HISS, and in none in r²SCAN or HSE06. With no bar set, H⁻'s filled level there (at the 50 or so sites where it stood out from the valence band) was on average 27% shallower in HSE06 than a measured state that grows with H but may be OH's, and 3 to 6% deeper in HISS and DD-PBE0. Five of hydrogen's harmonic wavenumbers in crystalline ZnO and In₂O₃ were 5.3% from measured ones in r²SCAN (root mean square, with the stretches' anharmonicity taken out), which just misses our bar of 5%. HSE06's gap of amorphous InGaZnO₄ is 21% under measured ones, and DD-PBE0's and HISS's are 8 to 9% over.", "cell": {"atoms": "Ga72 O108", "side_Å": 12.82, "film's_density_g/cm³": 5.26}, "site": "cell 4, site 93, an O that was chosen at random, apart from its cell's others", "cell's_gap_eV": {"r²SCAN": 2.46, "HSE06": 3.62, "DD-PBE0": 4.93, "HISS": 4.68, "HSE06, relaxed": 3.64}, "calculated_static_permittivity_in_the_correction": 11.1, "charges": [{"charge": "+1", "starting_structures": "54, of which 6 went to another place or bonding", "hydrogen_is": "a hydroxyl", "hydrogen": [{"nearest_O_Å": 1.006, "next_O_Å": 1.57, "between_those_O_Å": 2.57, "nearest_O's_metals": "Ga at 2.00 Å (6 O), Ga at 2.00 Å (5 O), Ga at 2.32 Å (5 O)", "Bader_charge_e": 0.62}], "from_the_chosen_site_Å": 3.28, "film's_change": {"furthest_move": "O by 0.78 Å", "move_over_0.5_Å": "1 O and 1 Ga", "bonds_made": "1 Ga–O"}, "atoms_within_3.5_Å_xyz": "H 0.00 0.00 0.00; O -0.17 -0.78 0.61; O 0.21 1.30 -0.85; Ga -0.45 0.09 2.39; Ga 1.59 -1.66 0.96; O 2.49 0.04 0.46; Ga -2.17 -1.26 -0.46; O -1.40 -0.69 -2.02; O -1.31 1.57 1.56; Ga -0.15 2.59 0.53; Ga 2.19 0.77 -1.28; Ga -0.88 1.03 -2.32; O 1.62 -0.56 -2.50; O -2.90 -0.47 1.02; O 1.31 -0.80 2.79; O 1.67 2.99 0.42", "H's_wavenumbers_cm⁻¹": [2893, 1201, 1186], "formation_energy_eV": {"r²SCAN": -0.13, "HSE06": 0.08, "DD-PBE0": 0.58, "HISS": 0.4, "HSE06, relaxed": 0.1}, "of_which_the_images'_correction_in_r²SCAN_eV": 0.12, "to_add_for_a_free_energy_eV": {"for its H, against 0.05 bar of H₂": {"100 °C": 0.45}}}, {"charge": "0", "searched_without": "any start from the hydroxyl beside trapped electrons, which with one electron may be a form too, and the lowest", "starting_structures": "2, of which 1 gave electrons to the conduction band", "hydrogen_is": "a hydroxyl", "hydrogen": [{"nearest_O_Å": 0.979, "next_O_Å": 2.42, "between_those_O_Å": 2.84, "nearest_O's_metals": "Ga at 2.11 Å (5 O), Ga at 2.13 Å (5 O), Ga at 2.24 Å (6 O)", "Bader_charge_e": 0.52}], "trapped_electrons": {"of_the_highest_filled_level": "Ga with 3 O has 35% (and gains 0.55 e)"}, "from_the_chosen_site_Å": 2.85, "film's_change": {"furthest_move": "O by 0.85 Å", "move_over_0.5_Å": "1 O", "bonds_broken": "1 Ga–O"}, "trapped_electrons'_Kohn–Sham_level_eV": {"r²SCAN": -0.94, "HSE06": -1.57, "DD-PBE0": -2.72, "HISS": -2.26, "HSE06, relaxed": -1.55}, "formation_energy_eV": {"r²SCAN": 0.8, "HSE06": 0.89, "DD-PBE0": 0.89, "HISS": 0.91, "HSE06, relaxed": 0.89}}, {"charge": "−1", "searched_as": "H⁻ on metal", "starting_structures": "45, of which 12 went to another place or bonding and 1 gave electrons to the conduction band", "hydrogen_is": "H on metal", "hydrogen": [{"nearest_O_Å": 2.617, "its_metals": "Ga at 1.53 Å (3 O)", "Bader_charge_e": -0.37}], "from_the_chosen_site_Å": 3.14, "film's_change": {"furthest_move": "O by 0.85 Å", "move_over_0.5_Å": "2 O", "bonds_broken": "1 Ga–O", "bonds_made": "1 Ga–O"}, "atoms_within_3.5_Å_xyz": "H 0.00 0.00 0.00; Ga -1.21 -0.87 -0.36; O 1.11 -2.37 -0.10; O 2.59 0.24 -0.46; O -2.66 -0.10 0.54; O 0.36 1.49 -2.31; O -1.25 2.59 0.18; O -1.84 -0.84 -2.15; Ga 2.00 0.61 -2.19; O 1.11 -0.96 -2.66; Ga 0.05 2.86 -1.10; Ga 1.13 -0.28 2.85; O -1.62 -2.67 0.07; O 0.00 -1.78 2.63; Ga -1.08 2.26 2.02; O 1.98 1.30 2.24; O -0.49 0.89 3.13; Ga -0.64 0.00 -3.25; Ga 2.78 1.72 0.61; O 1.64 3.03 -0.12", "H's_wavenumbers_cm⁻¹": [2003, 708, 613], "highest_filled_Kohn–Sham_level_with_over_8%_on_H,_where_near_or_over_the_valence_edge_eV": {"r²SCAN": -2.01, "HSE06": -3.1, "DD-PBE0": -4.37, "HISS": -4.07, "HSE06, relaxed": -3.11}, "formation_energy_eV": {"r²SCAN": 0.32, "HSE06": 0.13, "DD-PBE0": -0.43, "HISS": -0.34, "HSE06, relaxed": 0.11}, "of_which_the_images'_correction_in_r²SCAN_eV": 0.15, "to_add_for_a_free_energy_eV": {"for its H, against 0.05 bar of H₂": {"100 °C": 0.32}}}, {"charge": "−1", "searched_as": "a hydroxyl beside two trapped electrons", "starting_structures": "91, of which 14 went to another place or bonding, 1 gave electrons to the conduction band and 2 trapped their charge elsewhere in the film", "hydrogen_is": "a hydroxyl", "hydrogen": [{"nearest_O_Å": 0.981, "next_O_Å": 1.85, "between_those_O_Å": 2.79, "nearest_O's_metals": "Ga at 1.92 Å (4 O), Ga at 2.06 Å (5 O)", "Bader_charge_e": 0.61}], "trapped_electrons": {"of_the_highest_filled_level": "Ga with 3 O has 22% (and gains 0.73 e), Ga with 3 O has 17% (and gains 0.53 e)", "closest_of_those_metals": "Ga–Ga at 2.41 Å, against 4.20 in the perfect film"}, "from_the_chosen_site_Å": 2.29, "film's_change": {"furthest_move": "O by 1.48 Å", "move_over_0.5_Å": "3 O and 2 Ga", "bonds_broken": "2 Ga–O", "bonds_made": "1 Ga–O"}, "atoms_within_3.5_Å_xyz": "H 0.00 0.00 0.00; O -0.80 0.42 -0.39; O 1.75 -0.20 0.56; O 0.70 -1.16 -1.84; Ga -0.51 2.30 -0.17; Ga 2.06 0.10 -1.37; O -0.26 -2.43 0.39; Ga -1.10 -0.51 -2.20; Ga -2.00 -1.65 0.36; O 1.20 1.71 -1.69; O 0.94 2.58 0.98; Ga 2.09 1.27 1.64; O -1.85 2.33 1.18; Ga 1.28 -2.80 -0.93; O -2.39 -1.58 -1.45; Ga 2.63 -1.61 1.44; O -3.14 -0.50 1.23", "H's_wavenumbers_cm⁻¹": [3423, 1106, 900], "trapped_electrons'_Kohn–Sham_level_eV": {"r²SCAN": -1.81, "HSE06": -2.64, "DD-PBE0": -3.82, "HISS": -3.41, "HSE06, relaxed": -2.57}, "formation_energy_eV": {"r²SCAN": 0.39, "HSE06": 0.24, "DD-PBE0": -0.23, "HISS": 0.01, "HSE06, relaxed": 0.21}, "of_which_the_images'_correction_in_r²SCAN_eV": 0.12, "to_add_for_a_free_energy_eV": {"for its H, against 0.05 bar of H₂": {"100 °C": 0.45}}, "relaxed_at_+1,_in_r²SCAN_at_the_lower_cutoff": {"over_the_form_given_at_+1_eV": 0.7, "film's_furthest_atom_from_its_first_place_Å": 0.78}}], "level_(+1/−1)_from_the_conduction_edge_eV": {"r²SCAN": 0.22, "HSE06": 0.02, "DD-PBE0": -0.5, "HISS": -0.37, "HSE06, relaxed": 0.0}, "that_level_with_each_form_at_−1_eV": {"searched as H⁻ on metal": {"r²SCAN": 0.22, "HSE06": 0.02, "DD-PBE0": -0.5, "HISS": -0.37, "HSE06, relaxed": 0.0}, "searched as a hydroxyl beside two trapped electrons": {"r²SCAN": 0.26, "HSE06": 0.08, "DD-PBE0": -0.41, "HISS": -0.19, "HSE06, relaxed": 0.06}}, "stable_charge_at_the_conduction_edge,_before_any_hop": {"r²SCAN": "+1", "HSE06": "+1", "DD-PBE0": "−1", "HISS": "−1", "HSE06, relaxed": "+1"}, "those_methods_agree_on_it": false, "note_on_the_runs": "A run of rough relaxations has up to four, with the time of all and the steps of the longest.", "run_times": ["rough r²SCAN relaxations of a search, in our DFT code, 31 runs (180 to 181 atoms): 63 to 497 s each on 8 vCPUs (AMD EPYC).", "relaxations with a learned potential, and not DFT, 2 runs (181 atoms): 6 to 7 s each on one shared H100.", "r²SCAN relaxation and single point, in our DFT code, 4 runs (181 atoms): 193 to 692 s each on 8 vCPUs (AMD EPYC, Intel Xeon).", "single points in HSE06, DD-PBE0, HISS, with the search for lower states, in our DFT code, 4 runs (180 to 181 atoms): 44 to 77 s each on one H200.", "HSE06 relaxation and single point, in our DFT code, 4 runs (180 to 181 atoms): 18 to 48 s each on one H200.", "r²SCAN force constants by finite differences, in our DFT code, 3 runs (181 atoms): 291 to 557 s each on 8 vCPUs (AMD EPYC, Intel Xeon).", "the molecule H₂ in each method, in our DFT code (2 atoms): 47 s on one H200.", "rough r²SCAN relaxations of a search, in our DFT code, 25 runs (180 to 181 atoms): 244 to 2,098 s each on 4 vCPUs (AMD EPYC, Intel Xeon).", "single points in HSE06, DD-PBE0, HISS, with the search for lower states, in our DFT code (181 atoms): 50 s on one H100.", "HSE06 relaxation and single point, in our DFT code (181 atoms): 24 s on one H100.", "rough r²SCAN relaxations of a search, in our DFT code (180 atoms): 8 s on one H200.", "r²SCAN relaxation and single point, in our DFT code (180 atoms): 11 s on one H200.", "single points in r²SCAN, HSE06, DD-PBE0, HISS, with the search for lower states, in our DFT code (180 atoms): 122 s on one H200.", "single points in HSE06, with the search for lower states, in our DFT code (180 atoms): 39 s on one H200."]}